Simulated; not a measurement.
{"formula": "Sr5SnTe6", "space_group": "C2/m", "property": "orbital make-up of the electronic states", "method": {"name": "r²SCAN+rVV10, with Löwdin's projections of the states", "program": "our DFT code", "known_error": "In our tests on 61 crystals, our DFT code and VASP agreed within 0.05 eV on a centre and 1 point on a share nine times in ten, but another choice of orbitals often changes a share by 10 to 60% of itself, and typically moves a centre by 0.1 eV, or by 0.3 for an early metal's d and 0.7 for a metal's p."}, "notes": ["Our DFT code projects the states on free atoms' orbitals, made orthogonal by Löwdin's method, and our own script averages over energy, so counts and shares are approximate.", "A shell's centre is the mean energy of the middle 80% of its filled states, over all its element's atoms, and its marks are the means around their 10% and 90% points. Its count includes its share of the bonds, so a formally empty shell has one too.", "Energies are from the valence-band top, and states are counted down to −17 eV. A shell may have gaps between its marks, so its centre is a mean and needn't be a level. Weight in a distant band can pull a mark far out, and the centre too.", "The shares of the highest filled and the lowest empty state are means over any states that are degenerate with them. Those within 0.3 eV can differ, since a flatter band nearby can outweigh that state.", "The rest of the states lies in shells that aren't named, such as most elements' outer s, or in no orbital, as between the atoms. Most metals' empty p shells aren't projected on, so their neighbours' counts and shares take in part of that weight.", "The empty d shell of Sr is projected on for the shares, and not for the counts.", "The d shell of Sr is wide enough to take in part of the neighbours' states, so its weight in the filled states can be too high.", "These states are calculated without spin–orbit coupling, which would split Sn 5p and Te 5p.", "The remaining notes are on the crystal's structure and ground state.", "The gap in r²SCAN+rVV10 is typically 20 to 30% too narrow, by our tests."], "structure": {"cell": {"a": 8.113, "b": 14.05, "c": 8.114, "beta": 109.47}, "sites": [["Sr", "2a", 0, 0, 0], ["Sr", "4g", 0, 0.333, 0], ["Sr", "4h", 0, 0.1665, 0.5], ["Sn", "2d", 0, 0.5, 0.5], ["Te", "4i", 0.2551, 0, 0.7461], ["Te", "8j", 0.2456, 0.3364, 0.7462]], "relaxed_in": "r²SCAN+rVV10", "starting_structure": "a calculated one from the Alexandria database"}, "values": {"filled_shells": {"Sn 5s": {"electrons_per_atom": 1.9, "centre_eV": -5.2, "lower_mark_eV": -7.8, "upper_mark_eV": -0.2}, "Sn 5p": {"electrons_per_atom": 1.8, "centre_eV": null, "lower_mark_eV": null, "upper_mark_eV": -1.5}, "Te 5s": {"electrons_per_atom": 1.8, "centre_eV": -9.94, "lower_mark_eV": -10.3, "upper_mark_eV": -9.5}, "Te 5p": {"electrons_per_atom": 5.2, "centre_eV": -1.44, "lower_mark_eV": -2.6, "upper_mark_eV": -0.6}}, "shares_within_0.3_eV_of_the_valence_band_top_percent": {"Te 5p": 60, "Sn 5s": 21, "Sr 4d": 16, "the rest": 2}, "shares_within_0.3_eV_of_the_conduction_band_bottom_percent": {"Sr 4d": 92, "Te 5p": 2, "the rest": 5}, "shares_of_the_highest_filled_state_percent": {"Te 5p": 58, "Sn 5s": 22, "Sr 4d": 18, "the rest": 1}, "shares_of_the_lowest_empty_state_percent": {"Sr 4d": 94, "Te 5p": 1, "the rest": 5}}, "ground_state": {"method": "r²SCAN+rVV10", "program": "our DFT code", "energy_above_hull_meV_per_atom": 24, "magnetic_order": "none"}, "notes_on_the_results": {"notes": ["Part of Sn 5p lies far down, among the s bands, which pull its lower mark down to −9.1 eV, and can pull its centre too, which comes out at −2.97 eV, so neither is given as a value."]}, "run_times": {"this_property": ["Our DFT code, r²SCAN+rVV10 single point with density of states, 2 runs (12 atoms, 4×4×4 k-mesh, 648-point k-mesh for the density of states): 56 to 69 s each on 16 vCPUs (AMD EPYC).", "Of these, the runs added for the analysis of the shells (methods run: r²SCAN+rVV10) used 18 vCPU-minutes.", "Of these, the runs added for the analysis of the band edges (methods run: r²SCAN+rVV10) used 15 vCPU-minutes.", "A calculation may also rest on runs that weren't added for it."]}}